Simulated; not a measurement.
{"formula": "Y4NiAl", "space_group": "P2_1/m", "property": "Bader charges", "method": {"name": "r²SCAN, with Bader's analysis of the density", "program": "our DFT code", "known_error": "In our tests on over 100 crystals, our DFT code's and VASP's mean charges of an element differed by 0.01 e in the median, and by about 0.3 e at most, in perchlorates, where our DFT code's match a calculation with all the electrons."}, "notes": ["A Bader charge is not an oxidation state: in a salt it's usually smaller, and in an alloy it also counts how the atoms share the space.", "Our own script averages the atoms' charges, and gives any maximum of the density on a bond between two like atoms of a non-metal or metalloid to those atoms.", "Electrons between the atoms, as in an electride, count as an atom's unless the density has a maximum there."], "structure": {"cell": {"a": 5.304, "b": 7.038, "c": 8.364, "beta": 100.8}, "sites": [["Y", "2e", 0.1359, 0.25, 0.0543], ["Y", "2e", 0.7804, 0.25, 0.6199], ["Y", "4f", 0.3317, 0.5117, 0.759], ["Ni", "2e", 0.6426, 0.25, 0.9466], ["Al", "2e", 0.2247, 0.25, 0.4229]], "relaxed_in": "r²SCAN", "starting_structure": "a calculated one from the Alexandria database"}, "values": {"mean_charges_e": {"Y": 1.19, "Ni": -2.48, "Al": -2.28}, "mean_basin_volumes_Å3": {"Y": 20.2, "Ni": 32.0, "Al": 40.5}}, "ground_state": {"method": "r²SCAN", "program": "our DFT code", "energy_above_hull_meV_per_atom": 80, "magnetic_order": "none"}, "notes_on_the_results": {"notes": ["The remaining notes are on the crystal's structure and ground state.", "The crystal lies 80 meV per atom above another structure of this formula, one built by analogy with a form of Y₄NiIn, in space group F-43m."]}, "run_times": {"this_property": ["Our DFT code, r²SCAN single point with Bader charges (12 atoms, 288 k-points): 35 s on 16 vCPUs (Intel Xeon)."]}}